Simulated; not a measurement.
{"formula": "Al4SiC4", "space_group": "P6_3mc", "property": "point defect", "of": {"defect": "interstitial C"}, "method": {"name": "HSE06 supercell at one k-point, with the atoms held where r²SCAN left them after a search in PBEsol, and corrected for its size", "program": "VASP 6.6.1, with our DFT code for the band gap and the permittivities, and pydefect 0.10.1 for the correction", "known_error": "This sort of defect wasn't checked systematically, but donors' levels deeper than 0.1 eV were 0.3 eV from measured ones on average, and anion vacancies' 0.5 eV."}, "notes": ["Charges from +4 to −2 were calculated, in a supercell of 126 atoms whose images lie 8.7 Å apart. There, at one mean-value k-point, away from Γ, VASP relaxed 28 defect structures with PBEsol, and then, with r²SCAN, the best at each charge that the defect held. A relaxation stops, often at its first step in the second functional, once it is predicted to gain under 4 meV more in the first or 8 meV in the second, and that gain is counted. One that runs out of steps may have up to 50 meV left. The size correction (after Kumagai and Oba) uses a static permittivity of 13.6 to 16.2 by axis.", "Each charge's spin was chosen at a k-point that splits degenerate levels, and in PBEsol unless another came close there, so a higher one may be the true one. Only its likeliest places were calculated, so a lower one may have been missed. Only the nearest neighbours are listed, so longer bonds may be left out.", "The remaining notes are on the crystal's structure and ground state.", "The gap in r²SCAN is typically 20 to 30% too narrow, by our tests."], "caution": "Some of these results are doubtful; see the notes after them.", "values": {"host_band_gap_eV": 1.94, "stable_charges": [4, 3, 2, 1, 0, -2], "further_charges_may_be_stable": true, "transition_levels": [{"charges": "+4/+3", "above_valence_band_eV": 0.37, "below_conduction_band_eV": 1.57}, {"charges": "+3/+2", "above_valence_band_eV": 0.39, "below_conduction_band_eV": 1.54}, {"charges": "+2/+1", "above_valence_band_eV": 0.58, "below_conduction_band_eV": 1.35}, {"charges": "+1/0", "above_valence_band_eV": 1.02, "below_conduction_band_eV": 0.92}, {"charges": "0/-2", "above_valence_band_eV": 1.2, "below_conduction_band_eV": 0.74}]}, "structure": {"cell": {"a": 3.276, "c": 21.689}, "sites": [["Al", "2a", 0, 0, 0], ["Al", "2b", "1/3", "2/3", 0.0849], ["Al", "2b", "1/3", "2/3", 0.3035], ["Al", "2b", "1/3", "2/3", 0.8956], ["Si", "2a", 0, 0, 0.1858], ["C", "2a", 0, 0, 0.1], ["C", "2a", 0, 0, 0.3488], ["C", "2b", "1/3", "2/3", 0.2132], ["C", "2b", "1/3", "2/3", 0.9836]], "relaxed_in": "r²SCAN", "starting_structure": "a measured one from the Crystallography Open Database"}, "ground_state": {"method": "r²SCAN", "program": "our DFT code", "energy_above_hull_meV_per_atom": 51, "magnetic_order": "none"}, "notes_on_the_results": {"notes": ["VASP then ran HSE06 on seven of the defect's structures and on the perfect cell, with the atoms held. Those are the states that were stable in r²SCAN or might become so, and the hybrid hasn't tested any other charge. The valence-band top is the perfect cell's highest level, moved by r²SCAN's step from its k-point to the true top, and the gap of 1.9 eV is HSE06's by our DFT code.", "As the Fermi level rises through the gap, the defect's charge goes from +4 to +3, then +2, then +1, then 0, then −2. (+4/+3) lies 0.37 eV above the valence-band top and 1.57 eV below the conduction-band bottom. (+3/+2) lies 0.39 eV above the valence-band top and 1.54 eV below the conduction-band bottom. (+2/+1) lies 0.58 eV above the valence-band top and 1.35 eV below the conduction-band bottom. (+1/0) lies 1.02 eV above the valence-band top and 0.92 eV below the conduction-band bottom. (0/−2) lies 1.20 eV above the valence-band top and 0.74 eV below the conduction-band bottom. It takes more than one electron at once, but there the charge −1 lies 0.07 eV higher, so near that a negative U isn't shown.", "Counting from the valence-band top, the study from r²SCAN's energies, in the same gap, has (+4/+1) at 0.45 eV; (+1/0) at 1.11 eV; (0/−2) at 1.30 eV.", "At a charge of +2, it has 3 C at 1.65 to 1.69 Å. At a charge of +1, with one unpaired electron and 52% of the atoms' spin on one C, it has 1 C at 1.32 Å. At a charge of +3, with one unpaired electron and 53% of the atoms' spin on one C, it has 3 C at 1.57 to 1.59 Å. At a charge of 0, with two unpaired electrons and 64% of the atoms' spin on two C, it has 1 C at 1.38 Å. At a charge of +4, it has 3 C at 1.51 to 1.54 Å.", "At a charge of +1, HSE06 leaves a force of 0.8 eV/Å, net of any in the perfect cell, on an atom, so that state might gain up to some tenths of an eV by relaxing.", "In r²SCAN another spin lay about as low at a charge of 0. The hybrid wasn't run with that spin, so such a charge may be more stable than it seems here.", "The charges +3 and +2 are stable by 0.09 eV at most, which is within this method's error, so they may not all be stable.", "The remaining notes are on the crystal's structure and ground state.", "Learned potentials relaxed some other structures of this formula and put them higher, and DFT didn't calculate them, so one may still be lower."]}, "run_times": {"this_property": ["Our DFT code, r²SCAN single point (18 atoms, 98 k-points): 9 s on 4 vCPUs (Intel Xeon).", "Our DFT code, HSE06 single point (18 atoms, 128 k-points): 42 s on 16 vCPUs (AMD EPYC).", "Our DFT code, r²SCAN single point with band energies (18 atoms, 162 k-points, bands at 4 k-points): 12 s on 4 vCPUs (AMD EPYC).", "Our DFT code, r²SCAN DFPT Γ-point phonons, permittivity and Born charges with their ground state (18 atoms, 128 k-points, further k-points of its own for the field's response): 30 s on 16 vCPUs (AMD EPYC).", "pydefect, finite-size charge corrections, 33 runs: 2 to 4 s each on 4 vCPUs (AMD EPYC), summing to 1.7 min.", "Its runs, timed or not, include those on the perfect crystal, and the semilocal search for the defect's structures."]}}